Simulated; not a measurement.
{"title": "Electromigration: the electrons' wind on Zr as it jumps into a vacancy of Zr4Al3", "method": "Plane-wave PAW DFT, at 570 eV with a Fermi–Dirac smearing of 0.1 eV and no spin–orbit coupling, in a cell of 189 sites at the cold lattice. r²SCAN relaxed this named jump's ends, from shaken starts, and its path, by a nudged elastic band of five images that also tried three routes to the side, and searched its start and top for lower electronic states. Other routes through the crystal weren't searched here. On a spline through that band, and with no further relaxation, 13 images gave self-consistent Hamiltonians on 3×3×3 k-points, which the program projected on s, p and d orbitals on 2×2×2. The highest energy is that of a parabola through the top three. The wind is from our own script, and not from that program. It sets each Hamiltonian into the infinite crystal, solves for the scattered waves at the Fermi level (broadened by 0.06 eV) to all orders, fills them as a current would with one relaxation time for all, and sums their work on the atom and its yielding neighbours. Between images it interpolates the Hamiltonians by a cubic, and takes more points of that wherever the force peaks. PBEsol, RPBE and LAK take the same path, scaled to each one's own volume of the crystal, and start from the same spin state. This is a jump in the bulk, whereas atoms in a thin line mostly move along its boundaries and faces. LAK's energies aren't given.", "our tests": "From cells of 64 sites to ones of 108 or 125, r²SCAN's K changed by 1 to 11% for the own atoms of Al, Cu and Mo, by 9 µΩ·cm (over half of a value near zero) for Rh's, and by 40% for Ni in NiAl. From about 100 sites to twice as many, it changed by 7% for that jump and by 4% for one of Al in CuAl2. Twice as many images changed it by 2% or less for Mn in Cu and Nb in Al3Nb, by 3 and 12 µΩ·cm (17% and nearly all, of values near zero) for Ir in IrAl and Rh in RhSi, and by 6 to 48% for Co in Cu, Rh, Ir, W and Co2Si, whose electronic state seems to switch on the way. A band of 11 images changed it by at most 5% in five crooked jumps, and twice the broadening raised Mo's by 11%. On unrelaxed jumps in PBEsol, a rough second route through the program's own linear response gave the force at the top within about 15% in Cu and Al and 35% in Mo. The single relaxation time is untested, and matters most where electrons and holes nearly cancel.", "lab check": "This method missed its lab check. Against 14 firmly measured effective charges times resistivities, nearly all in noble or simple metals, the main method had the wrong sign in 1 (sodium, whose cold cell distorted), and erred by a factor of 1.7 on average, with a wrong sign counted as tenfold. Against 14 less certain ones it had the wrong sign in 4, and the factor was 3.3. In transition metals its sign was wrong in 3 of 4. Most measurements include the direct force, and laboratories differ severalfold. We found none for Ru, Mo, Rh, Ir, W or a compound.", "host": {"formula": "Zr4Al3", "structure": "space group P6/mmm", "space group": "P6/mmm (191)", "a, b and c in r²SCAN, Å": [5.442, 5.442, 5.384]}, "jump": {"sites": "from the Zr site 2e to the Zr site 2d", "length, Å": 3.4, "in units of a, b and c": [0.33, 0.67, 0.24], "its path, in r²SCAN": "With its copies this jump leads only within layers. By itself it then carries matter only that way, so K along the jump needn't be that of the drift."}, "result": {"about": "K is the current's work over the whole jump, divided by the jump's length, the charge e and the current density. It's negative where the atom is pushed along the electrons' flow, towards the anode, and K over the metal's resistivity is the wind's part of this jump's effective charge Z*. The field's direct force isn't in it. An element's measured Z* combines all the jumps that carry it through the crystal, and a solute's also has the flow of vacancies around it.", "the wind's coefficient K, in µΩ·cm, for a current along the jump": {"r²SCAN": 38, "PBEsol": 63, "RPBE": 41, "LAK": 13}, "K with the Fermi level 0.05 eV lower and higher, in r²SCAN": [42, 36], "direction": "The direction is uncertain, as a value lies within 20 µΩ·cm of zero or changes sign with the Fermi level. K's real sign may be the opposite, since this method often had the wrong sign against the few, uncertain measurements in transition metals.", "K for other currents, over the jump's length in their direction, in r²SCAN": {"across c": -24}, "the size of its mean force at 10 MA/cm², in r²SCAN, eV/µm": 0.038, "the highest energy over the start, with no current, eV": {"r²SCAN": 1.8, "PBEsol": 1.63, "RPBE": 1.62}, "rates": {"about": "The common logarithm of (kT/h) exp(−E/kT), per second, for this jump once the vacancy is there, with the highest energy as E. The prefactor is assumed, so it may be a power of ten or two off. In our tests, larger cells changed such barriers by up to 7%, or by up to about 2.5 powers of ten at 105 °C.", "105 °C": {"r²SCAN": -11.1, "PBEsol": -8.8, "RPBE": -8.7}, "400 °C": {"r²SCAN": -0.3, "PBEsol": 0.9, "RPBE": 1.0}}, "the highest energy over the end, for the jump back, eV": {"r²SCAN": 3.19, "PBEsol": 3.0, "RPBE": 2.98}}, "along the path, in r²SCAN": {"the atom's progress along the jump at each image, Å": [-0.04, 0.23, 0.52, 0.82, 1.13, 1.45, 1.77, 2.08, 2.39, 2.7, 3.0, 3.24, 3.42], "energy at each image, eV": [0.0, 0.19, 0.61, 1.13, 1.59, 1.79, 1.69, 1.29, 0.64, -0.13, -0.82, -1.25, -1.39], "K in each stretch between images, µΩ·cm": [-66, -69, -26, 208, 325, 84, -223, -131, -2, 105, 195, 72], "its nearest atoms in r²SCAN, Å": {"at the start": ["1 Zr at 2.59", "1 Zr at 2.78", "2 Al at 3.03", "2 Al at 3.05", "2 Al at 3.10"], "at the top": ["1 Zr at 2.56", "2 Al at 2.82", "2 Zr at 2.97"]}, "the whole defect's resistivity, µΩ·cm per at.%": {"by our script, with Ziman's formula, along the jump": {"at the start": 64.9, "at the middle image": 88.6}, "at the start, as a mean over directions": {"by that formula": 53.8, "by the program's own solver, in r²SCAN": 44.0}}}, "series": ["The electrons' wind on the host atoms in conductors for wiring"], "structures, in r²SCAN": {"crystal": {"primitive vectors, Å": [[0.0, 0.0, 5.3837], [5.4418, 0.0, 0.0], [-2.7209, 4.7128, 0.0]], "atoms, Å": ["Zr 0 0 1.4023", "Zr 0 0 3.9815", "Zr 0 3.1418 2.6919", "Zr 2.7209 1.5709 2.6919", "Al -1.3605 2.3564 0", "Al 2.7209 0 0", "Al 1.3605 2.3564 0"], "supercell, in primitive vectors": [[3, 0, 0], [0, 3, 0], [0, 0, 3]]}, "the jump's two sites, Å": [[0.0, 0.0, 1.4023], [-0.0, 3.1418, 2.6919]], "the atom and its nearest at the start, from its first site": ["Zr 0 -0.041 -0.007", "Zr 0.001 -0.042 2.586", "Zr 0 0.009 -2.789", "Al 1.361 -2.356 -1.403", "Al -1.361 -2.356 -1.403", "Al 2.717 0.008 -1.4", "Al -2.717 0.008 -1.4", "Al -1.363 2.356 -1.431", "Al 1.362 2.356 -1.432", "Zr 0.001 -3.137 1.29", "Zr 2.714 -1.545 1.29", "Zr -2.716 -1.545 1.289", "Zr -2.708 1.579 1.29", "Zr 2.711 1.578 1.29", "Al 1.362 -2.356 3.982", "Al -1.362 -2.356 3.982", "Al 2.717 0.008 3.979", "Al -2.717 0.008 3.979", "Al -1.363 2.356 4.01", "Al 1.363 2.355 4.011"], "the atom and its nearest at the top, from its first site": ["Zr 0.001 1.368 0.587", "Zr 0 -0.085 2.692", "Al -1.43 2.435 -1.593", "Al 1.43 2.435 -1.595", "Zr 2.874 1.586 1.301", "Zr -2.873 1.587 1.302", "Zr 0 0.034 -2.566", "Al 2.702 0.037 -1.363", "Al -2.703 0.037 -1.363", "Al -1.355 2.33 3.931", "Al 1.355 2.33 3.931", "Al 0 4.721 -1.451", "Zr 2.693 -1.517 1.279", "Zr -2.695 -1.516 1.279", "Zr 2.733 4.694 -0.02", "Zr -2.734 4.695 -0.02", "Al 1.367 -2.366 -1.41", "Al -1.367 -2.366 -1.41", "Zr 0.001 -3.137 1.284", "Al 2.732 -0.004 4", "Al -2.733 -0.004 4"]}, "run_times": ["r²SCAN relaxation of the perfect crystal (7 atoms): 14 s on 8 vCPUs (AMD EPYC).", "r²SCAN relaxations and nudged elastic band in the DFT code, in which at least one calculation stopped for want of memory (188 atoms): 9,187 s on 16 vCPUs (Intel Xeon 6975P-C).", "r²SCAN relaxations and nudged elastic band in the DFT code (188 atoms): 2,918 s on one H100.", "r²SCAN single points along a jump, with their models in local orbitals, in the DFT code (188 atoms): 11,337 s on 32 vCPUs (Intel Xeon).", "PBEsol stresses of the perfect crystal, for its volume, in the DFT code (7 atoms): 42 s on 8 vCPUs (AMD EPYC).", "PBEsol single points along a jump, with their models in local orbitals, in the DFT code (188 atoms): 7,870 s on 32 vCPUs (AMD EPYC).", "RPBE stresses of the perfect crystal, for its volume, in the DFT code (7 atoms): 43 s on 8 vCPUs (AMD EPYC).", "RPBE single points along a jump, with their models in local orbitals, in the DFT code (188 atoms): 19,085 s on 32 vCPUs (Intel Xeon).", "LAK stresses of the perfect crystal, for its volume, in the DFT code (7 atoms): 40 s on 8 vCPUs (AMD EPYC).", "LAK single points along a jump, with their models in local orbitals, in the DFT code (188 atoms): 8,856 s on 32 vCPUs (AMD EPYC).", "r²SCAN residual resistivity in the DFT code (188 atoms): 952 s on 16 vCPUs (Intel Xeon)."]}